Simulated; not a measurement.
{"formula": "Cs2BaCeO4", "space_group": "P2/m", "property": "orbital make-up of the electronic states", "method": {"name": "r²SCAN, with Löwdin's projections of the states", "program": "our DFT code", "known_error": "In our tests on 61 crystals, our DFT code and VASP agreed within 0.05 eV on a centre and 1 point on a share nine times in ten, but another choice of orbitals often changes a share by 10 to 60% of itself, and typically moves a centre by 0.1 eV, or by 0.3 for an early metal's d and 0.7 for a metal's p."}, "notes": ["Our DFT code projects the states on free atoms' orbitals, made orthogonal by Löwdin's method, and our own script averages over energy, so counts and shares are approximate.", "A shell's centre is the mean energy of the middle 80% of its filled states, over all its element's atoms, and its marks are the means around their 10% and 90% points. Its count includes its share of the bonds, so a formally empty shell has one too.", "What a shell has below the lowest energy that is counted, as in the 2s bands of N, O and F, is left out, so its count can be short.", "Energies are from the valence-band top, and states are counted down to −12 eV, or −17 for Cs 5p and Ba 5p. A shell may have gaps between its marks, so its centre is a mean and needn't be a level. Weight in a distant band can pull a mark far out, and the centre too.", "The shares of the highest filled and the lowest empty state are means over any states that are degenerate with them. Those within 0.3 eV can differ, since a flatter band nearby can outweigh that state.", "The rest of the states lies in shells that aren't named, such as most elements' outer s, or in no orbital, as between the atoms. Most metals' empty p shells aren't projected on, so their neighbours' counts and shares take in part of that weight.", "The empty d shell of Ba is projected on for the shares, and not for the counts.", "The empty d shell of Cs isn't projected on, so the other atoms' shares take in part of that weight.", "The d shells of Ba and Ce are wide enough to take in part of the neighbours' states, so their weight in the filled states can be too high.", "These states are calculated without spin–orbit coupling, which would split Ba 5p, Ce 4f and Cs 5p.", "The remaining notes are on the crystal's structure and ground state.", "The gap in r²SCAN is typically 20 to 30% too narrow, by our tests."], "values": {"filled_shells": {"Cs 5p": {"electrons_per_atom": 5.9, "centre_eV": -8.21, "lower_mark_eV": -9.3, "upper_mark_eV": -7.3}, "Ba 5p": {"electrons_per_atom": 5.9, "centre_eV": -10.6, "lower_mark_eV": -11.0, "upper_mark_eV": -9.3}, "Ce 5d": {"electrons_per_atom": 1.5, "centre_eV": -1.69, "lower_mark_eV": -3.4, "upper_mark_eV": -0.8}, "Ce 4f": {"electrons_per_atom": 0.9, "centre_eV": -0.67, "lower_mark_eV": -1.3, "upper_mark_eV": -0.3}, "O 2p": {"electrons_per_atom": 5.0, "centre_eV": -1.06, "lower_mark_eV": -2.0, "upper_mark_eV": -0.4}}, "shares_within_0.3_eV_of_the_valence_band_top_percent": {"O 2p": 87, "Ce 4f": 5, "Ba 5d": 1, "the rest": 8}, "shares_within_0.3_eV_of_the_conduction_band_bottom_percent": {"Ce 4f": 97, "O 2p": 1, "Ba 5d": 1, "the rest": 1}, "shares_of_the_highest_filled_state_percent": {"O 2p": 86, "Ce 4f": 5, "the rest": 10}, "shares_of_the_lowest_empty_state_percent": {"Ce 4f": 97, "Ba 5d": 1, "the rest": 1}}, "structure": {"cell": {"a": 6.682, "b": 3.763, "c": 7.237, "beta": 108.98}, "sites": [["Cs", "1a", 0, 0, 0], ["Cs", "1e", 0.5, 0.5, 0], ["Ba", "1f", 0, 0.5, 0.5], ["Ce", "1g", 0.5, 0, 0.5], ["O", "2m", 0.282, 0, 0.6684], ["O", "2n", 0.3024, 0.5, 0.3256]], "relaxed_in": "r²SCAN", "starting_structure": "a calculated one from the Alexandria database"}, "ground_state": {"method": "r²SCAN", "program": "our DFT code", "energy_above_hull_meV_per_atom": 21, "magnetic_order": "none"}, "notes_on_the_results": {"notes": ["The highest energy at which Cs 5p holds most of the states is −6.93 eV, and the next band begins 4.45 eV above that. The highest energy at which Ba 5p holds most of the states is −10.08 eV, and the next band begins 0.25 eV above that.", "The remaining notes are on the crystal's structure and ground state.", "The crystal lies 21 meV per atom above another structure of this formula, one from our own calculations in space group C2/m."]}, "run_times": {"this_property": ["Our DFT code, r²SCAN single point with density of states, 2 runs (8 atoms, 112 k-points, 1,080-point k-mesh for the density of states): 20 s each on 16 vCPUs (Intel Xeon).", "Of these, the runs added for the analysis of the shells (methods run: r²SCAN) used 5.3 vCPU-minutes.", "Of these, the runs added for the analysis of the band edges (methods run: r²SCAN) used 5.3 vCPU-minutes.", "A calculation may also rest on runs that weren't added for it."]}}